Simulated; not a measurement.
{"formula": "Cs2RbV3F12", "space_group": "P-1", "property": "orbital make-up of the electronic states", "method": {"name": "r²SCAN+U (U = 1 eV on V), with Löwdin's projections of the states", "program": "our DFT code", "known_error": "In our tests on eleven compounds of Cr to Ni, VASP's U, which acts on other orbitals than our DFT code's, gave the d states 1 to 9 points more of the valence edge, in one made the lowest empty state another band's, and moved the d states' centre up by up to 0.4 eV and the anion's p down by up to 0.6 in the five where those were compared, while another choice of orbitals often changes a share by 10 to 60% of itself."}, "notes": ["Our DFT code projects the states on free atoms' orbitals, made orthogonal by Löwdin's method, and our own script averages over energy, so counts and shares are approximate.", "A shell's centre is the mean energy of the middle 80% of its filled states, over all its element's atoms, and its marks are the means around their 10% and 90% points. Its count includes its share of the bonds, so a formally empty shell has one too.", "What a shell has below the lowest energy that is counted, as in the 2s bands of N, O and F, is left out, so its count can be short.", "Energies are from the valence-band top, and states are counted down to −12 eV, or −17 for Cs 5p and Rb 4p. A shell may have gaps between its marks, so its centre is a mean and needn't be a level. Weight in a distant band can pull a mark far out, and the centre too.", "The U lowers the filled states of the shell that it acts on and raises the empty ones, so these figures depend on its size.", "The shares of the highest filled and the lowest empty state are means over any states that are degenerate with them. Those within 0.3 eV can differ, since a flatter band nearby can outweigh that state.", "The rest of the states lies in shells that aren't named, such as most elements' outer s, or in no orbital, as between the atoms. Most metals' empty p shells aren't projected on, so their neighbours' counts and shares take in part of that weight.", "The empty d shell of Cs isn't projected on, so the other atoms' shares take in part of that weight.", "These states are calculated without spin–orbit coupling, which would split Cs 5p and Rb 4p.", "The remaining notes are on the crystal's structure and ground state.", "The crystal's structure is within 0.1 Å of space group C2/m.", "In our tests on five chlorides and bromides, the gap in r²SCAN with a U was up to 1.5 eV too narrow. We have tested no fluoride, whose gap may be several eV too narrow.", "r²SCAN+U can choose the wrong magnetic order, or give one to a crystal that really has none.", "With a U, an order of the d orbitals can distort a crystal far more than it really does."], "caution": "The crystal's structure or ground state is in some doubt; see the notes after the results.", "values": {"filled_shells": {"Cs 5p": {"electrons_per_atom": 6.0, "centre_eV": -7.49, "lower_mark_eV": -7.7, "upper_mark_eV": -6.4}, "Rb 4p": {"electrons_per_atom": 6.0, "centre_eV": -9.59, "lower_mark_eV": -9.7, "upper_mark_eV": -9.0}, "V 3d": {"electrons_per_atom": 2.9, "centre_eV": -2.48, "lower_mark_eV": -6.4, "upper_mark_eV": -0.1}, "F 2p": {"electrons_per_atom": 5.7, "centre_eV": -4.77, "lower_mark_eV": -6.5, "upper_mark_eV": -3.6}}, "shares_within_0.3_eV_of_the_valence_band_top_percent": {"V 3d": 78, "F 2p": 20, "the rest": 2}, "shares_within_0.3_eV_of_the_conduction_band_bottom_percent": {"V 3d": 86, "F 2p": 13, "the rest": 2}, "shares_of_the_highest_filled_state_percent": {"V 3d": 77, "F 2p": 21, "the rest": 2}, "shares_of_the_lowest_empty_state_percent": {"V 3d": 86, "F 2p": 12, "the rest": 2}, "other_spins_edge_below_the_valence_band_top_eV": 3.39, "other_spins_edge_above_the_conduction_band_bottom_eV": 1.23, "top_and_bottom_have_opposite_spins": false}, "structure": {"cell": {"a": 7.452, "b": 7.494, "c": 7.495, "alpha": 60.28, "beta": 62.68, "gamma": 62.72}, "sites": [["Cs", "2i", 0.1518, 0.6327, 0.6281], ["Rb", "1a", 0, 0, 0], ["V", "1d", 0.5, 0, 0], ["V", "1e", 0.5, 0.5, 0], ["V", "1f", 0.5, 0, 0.5], ["F", "2i", 0.2077, 0.0528, 0.5698], ["F", "2i", 0.208, 0.5693, 0.0521], ["F", "2i", 0.2128, 0.1164, 0.1272], ["F", "2i", 0.4375, 0.1024, 0.7328], ["F", "2i", 0.4401, 0.7218, 0.1016], ["F", "2i", 0.4749, 0.2974, 0.3074]], "relaxed_in": "r²SCAN+U (U = 1 eV on V)", "starting_structure": "a calculated one from the Alexandria database"}, "ground_state": {"method": "r²SCAN+U", "program": "our DFT code", "energy_above_hull_meV_per_atom": 0, "magnetic_order": "ferromagnetic", "kind_of_order_is_decided_in_this_method": false}, "notes_on_the_results": {"notes": ["The highest energy at which Cs 5p holds most of the states is −7.32 eV, with no empty range between that and the next filled states. The highest energy at which Rb 4p holds most of the states is −9.47 eV, and the next band begins 1.65 eV above that.", "The remaining notes are on the crystal's structure and ground state.", "The crystal's relaxation moved far from the starting structure.", "The crystal's relaxation began in space group R-3m with 18 atoms in the primitive cell, and didn't keep that symmetry.", "The magnetic order is undecided, since an order that lay near or below parallel spins in rougher runs has no final run on this structure.", "The electrons with a U may settle in several states, and this is the lowest that a search found in this cell."]}, "run_times": {"this_property": ["Our DFT code, r²SCAN+U single point with density of states (18 atoms, 4×4×4 k-mesh, 9×9×9 k-mesh for the density of states, spin-polarised): 2.3 min on 16 vCPUs (Intel Xeon)."]}}